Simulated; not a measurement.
{"formula": "Sc2HfTaC4", "space_group": "P2/m", "property": "relaxed structure and formation energy", "method": {"name": "r²SCAN", "program": "dft", "known_error": "On alloys and other crystals with few anions or none in our tests, it missed measured formation enthalpies by 0.05 eV per atom and volumes by 1.5% on average. Its competing phases and elements may have used any of our builds. Put on one zero, their energies agreed within 0.13 meV per atom in nine of ten, but about one magnetic run in fifty ended in another state."}, "notes": ["A learned potential took the relaxation's first steps, and DFT finished it. No distortion of lower symmetry was looked for, except any that an order of spins or orbitals brings, so the crystal may be unstable against one.", "The values with spin–orbit coupling rest on a further run, with no atom moved. All the others leave it out.", "The hull is built from a list of measured and predicted phases of these elements, in the same method. Most of those were relaxed by a learned potential and then loosely by DFT, which in a few left the potential's cell as it was.", "In our tests the cohesive energies of 22 transition metals missed by 0.4 eV per atom on average, and a compound carries its elements' errors in proportion.", "The states at the Fermi level are averaged over about 0.1 eV.", "A label such as Sc1 counts that element's sites, in the structure's order.", "Our list of phases has no other structure of this formula, so none was compared."], "structure": {"cell": {"a": 5.618, "b": 3.242, "c": 5.645, "beta": 109.3}, "sites": [["Sc", "1a", 0, 0, 0], ["Sc", "1e", 0.5, 0.5, 0], ["Hf", "1f", 0, 0.5, 0.5], ["Ta", "1g", 0.5, 0, 0.5], ["C", "2m", 0.2533, 0, 0.7382], ["C", "2n", 0.2607, 0.5, 0.2638]], "relaxed_in": "r²SCAN", "before_relaxation": {"source": "a calculated one from the Alexandria database", "space_group": "P2/m", "cell": {"a": 5.638, "b": 3.247, "c": 5.659, "beta": 109.36}, "sites": [["Sc", "1a", 0, 0, 0], ["Sc", "1e", 0.5, 0.5, 0], ["Hf", "1f", 0, 0.5, 0.5], ["Ta", "1g", 0.5, 0, 0.5], ["C", "2m", 0.2534, 0, 0.739], ["C", "2n", 0.2601, 0.5, 0.2629]]}}, "values": {"formation_energy_eV_per_atom": -0.785, "energy_above_hull_meV_per_atom": 50, "cohesive_energy_eV_per_atom": 7.39, "band_gap_eV": 0.0, "states_at_fermi_level_per_eV_per_atom": 0.31, "unenhanced_sommerfeld_coefficient_mJ_per_K2_per_mol_of_atoms": 0.72, "density_g_per_cm3": 8.51, "volume_Å3_per_atom": 12.13, "magnetic_order": "none", "formation_energy_with_spin_orbit_eV_per_atom": -0.785, "band_gap_with_spin_orbit_eV": 0.0, "states_at_fermi_level_with_spin_orbit_per_eV_per_atom": 0.31, "dimensions_of_bonding": 3, "is_polar": false, "nearest_neighbours_Å": {"Ta–C": 2.23, "Hf–C": 2.28, "Sc–C": 2.31}, "neighbours": {"Sc1": "6 C (4 at 2.36 and 2 at 2.37 Å), 6 Sc at 3.24 Å, 4 Hf at 3.26 Å and 2 Ta at 3.26 Å [ScC₆ octahedron, angles 87 to 93°]", "Sc2": "6 C (2 at 2.31 and 4 at 2.32 Å), 6 Sc at 3.24 Å, 4 Ta at 3.26 Å and 2 Hf at 3.26 Å [ScC₆ octahedron, angles 87 to 93°]", "Hf": "6 C at 2.28 Å, 2 Hf at 3.24 Å, 4 Ta at 3.24 Å and 6 Sc at 3.26 Å [HfC₆ octahedron]", "Ta": "6 C (2 at 2.23 and 4 at 2.24 Å), 2 Ta at 3.24 Å, 4 Hf at 3.24 Å and 6 Sc at 3.26 Å [TaC₆ octahedron]", "C1": "1 Ta at 2.23 Å, 2 Hf at 2.28 Å and 3 Sc (2 at 2.32 and 1 at 2.37 Å)", "C2": "2 Ta at 2.24 Å, 1 Hf at 2.28 Å and 3 Sc (1 at 2.31 and 2 at 2.36 Å)"}, "lowest_mixture_of_other_formulas": [{"formula": "ScTaC2", "space_group": "R-3m", "share_of_atoms": 0.5, "formation_energy_eV_per_atom": -0.829, "structure_is_from": "OQMD"}, {"formula": "HfC", "space_group": "Fm-3m", "share_of_atoms": 0.25, "formation_energy_eV_per_atom": -1.086, "structure_is_from": "the Materials Project"}, {"formula": "Sc15C19", "space_group": "P4/mnc", "share_of_atoms": 0.137, "formation_energy_eV_per_atom": -0.563, "structure_is_from": "the Materials Project"}, {"formula": "Sc4C3", "space_group": "I-43d", "share_of_atoms": 0.113, "formation_energy_eV_per_atom": -0.641, "structure_is_from": "the Materials Project"}], "energy_above_that_mixture_meV_per_atom": 50}, "notes_on_the_results": {"notes": ["Through its 6 C, Sc1 shares edges with 6 Sc, 4 Hf and 2 Ta, and corners with 6 Ta. Through its 6 C, Sc2 shares edges with 6 Sc, 2 Hf and 4 Ta, and corners with 6 Hf. Through its 6 C, Hf shares edges with 6 Sc, 2 Hf and 4 Ta, and corners with 6 Sc. Through its 6 C, Ta shares edges with 6 Sc, 4 Hf and 2 Ta, and corners with 6 Sc.", "The formation energy is relative to hcp Sc (ferromagnetic in r²SCAN, unlike the real metal; the moments lower that metal by about 40 meV per Sc atom), hcp Hf, bcc Ta and graphite.", "No lower state came from starting with parallel spins."]}, "run_times": {"relaxation_and_ground_state": ["The learned potential PET-MAD, first guess at the structure, which DFT may not use (8 atoms): 14 s on 4 vCPUs (AMD EPYC).", "r²SCAN single point, 4 runs (8 atoms): from 10 s (96 k-points, spin-polarised) to 18 s (336 k-points, spin-polarised, light settings) on 4 vCPUs (AMD EPYC), summing to 55 s.", "r²SCAN single point (8 atoms, 960 k-points): 9 s on 16 vCPUs (AMD EPYC).", "r²SCAN relaxation, 2 runs (8 atoms): 10 s (384 k-points, 5 steps) and 15 s (960 k-points, 4 steps) on 16 vCPUs (AMD EPYC).", "r²SCAN single point with band energies (8 atoms, 432 k-points, bands at 562 k-points): 11 s on 16 vCPUs (AMD EPYC).", "r²SCAN single point with density of states (8 atoms, 225 k-points, 1,800-point k-mesh for the density of states): 8 s on 16 vCPUs (AMD EPYC).", "r²SCAN+SOC single point with density of states (8 atoms, 225 k-points, 1,800-point k-mesh for the density of states): 26 s on 16 vCPUs (AMD EPYC).", "Together these used 26 vCPU-minutes."]}}